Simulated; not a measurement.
{"formula": "Mg2ZnO3", "space_group": "Cmc2_1", "property": "relaxed structure and formation energy", "method": {"name": "r²SCAN", "program": "dft", "known_error": "On oxides and halides in our tests, it missed measured formation enthalpies by 0.07 eV per atom and volumes by 1% on average. Its competing phases and elements may have used any of our builds. Put on one zero, their energies agreed within 0.13 meV per atom in nine of ten, but about one magnetic run in fifty ended in another state."}, "notes": ["A learned potential took the relaxation's first steps, and DFT finished it. No distortion of lower symmetry was looked for, except any that an order of spins or orbitals brings, so the crystal may be unstable against one.", "The hull is built from a list of measured and predicted phases of these elements, in the same method. Most of those were relaxed by a learned potential and then loosely by DFT, which in a few left the potential's cell as it was.", "A label such as O1 counts that element's sites, in the structure's order.", "The formation energy is relative to hcp Mg, hcp Zn and O₂ molecules.", "The gap in r²SCAN is typically 20 to 30% too narrow, by our tests."], "values": {"formation_energy_eV_per_atom": -2.456, "energy_above_hull_meV_per_atom": 72, "cohesive_energy_eV_per_atom": 4.69, "band_gap_eV": 3.18, "gap_is_direct": true, "least_direct_gap_eV": 3.18, "density_g_per_cm3": 3.8, "volume_Å3_per_atom": 11.81, "magnetic_order": "none", "dimensions_of_bonding": 3, "is_polar": true, "nearest_neighbours_Å": {"Mg–O": 1.96, "Zn–O": 1.97}, "neighbours": {"Mg": "4 O (1 at 1.96, 2 at 1.97 and 1 at 1.98 Å) [MgO₄ tetrahedron]", "Zn": "4 O (1 at 1.97, 2 at 1.98 and 1 at 1.99 Å) [ZnO₄ tetrahedron]", "O1": "2 Mg at 1.96 Å and 2 Zn at 1.97 and 1.99 Å", "O2": "3 Mg (2 at 1.97 and 1 at 1.98 Å) and 1 Zn at 1.98 Å"}, "shortest_distances_of_other_pairs_Å": {"Mg–Zn": 3.17, "Mg–Mg": 3.18, "Zn–Zn": 3.19}, "lowest_mixture_of_other_formulas": [{"formula": "MgO", "space_group": "Fm-3m", "share_of_atoms": 0.667, "formation_energy_eV_per_atom": -2.973, "structure_is_from": "the Materials Project"}, {"formula": "ZnO", "space_group": "P6_3mc", "share_of_atoms": 0.333, "formation_energy_eV_per_atom": -1.636, "structure_is_from": "the Materials Project"}], "energy_above_that_mixture_meV_per_atom": 72}, "structure": {"cell": {"a": 9.781, "b": 5.645, "c": 5.131}, "sites": [["Mg", "8b", 0.1663, 0.168, 0], ["Zn", "4a", 0, 0.3324, 0.4979], ["O", "4a", 0, 0.3329, 0.8865], ["O", "8b", 0.1677, 0.1648, 0.3856]], "relaxed_in": "r²SCAN", "before_relaxation": {"source": "a calculated one from the Alexandria database", "space_group": "Cmc2_1", "cell": {"a": 9.903, "b": 5.714, "c": 5.213}, "sites": [["Mg", "8b", 0.1664, 0.1681, 0], ["Zn", "4a", 0, 0.3319, 0.4983], ["O", "4a", 0, 0.3321, 0.8863], ["O", "8b", 0.1682, 0.1641, 0.3842]]}}, "notes_on_the_results": {"notes": ["Through its 4 O, Mg shares corners with 7 Mg (Mg–O–Mg 107 to 112°) and 5 Zn. Through its 4 O, Zn shares corners with 10 Mg and 2 Zn (Zn–O–Zn 107°).", "Another structure of this formula, one from the Materials Project in space group P-3m1, lies 38 meV per atom below the crystal. That structure has a formation energy of −2.493 eV per atom and 9.4 Å³ per atom, and is listed with 6 atoms in its primitive cell. On its own mesh of k-points, that structure's gap is 3.9 eV in r²SCAN.", "The relaxed crystal is itself among the listed phases, one from Alexandria.", "No moments survive from a start with parallel spins.", "The band gap is direct, at Γ."]}, "run_times": {"relaxation_and_ground_state": ["The learned potential PET-MAD, first guess at the structure, which DFT may not use (12 atoms): 9 s on 4 vCPUs (Intel Xeon).", "r²SCAN single point, 2 runs (12 atoms): 12 s (72 k-points, spin-polarised) and 15 s (256 k-points) on 4 vCPUs (AMD EPYC).", "r²SCAN relaxation (12 atoms, 72 k-points, 4 steps): 13 s on 4 vCPUs (AMD EPYC).", "r²SCAN single point with band energies, 2 runs (12 atoms, 72 k-points): 7 s (bands at 4 k-points) and 17 s (bands at 84 k-points) on 4 vCPUs (AMD EPYC).", "Together these used 4.9 vCPU-minutes."]}}